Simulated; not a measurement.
{"material": "amorphous SiO₂/largely crystalline HfO₂ with an oxide layer of 50% Mo and 50% Ti", "family": "dipole layers between amorphous silica and largely crystalline hafnia", "design": {"dopant": "Mo", "codopant": "Ti", "share": 50}, "added_cations_1e14_per_cm2": {"Mo": 3.63, "Ti": 3.63}, "method": "Learned potentials made this structure. NEP89 quenched the two films, and PET-MAD relaxed them, and then, with every mass set to 25 u, melted the middle of the stack at 5000 K, held it at 3200 K for 4.5 ps, cooled it to 1400 K in 9 ps and then to 100 K, and relaxed it. r²SCAN at 500 eV (PAW, Γ point, dipole correction) then relaxed it for up to 12 steps, towards 0.12 eV/Å. Atoms tagged 0 stayed where the potentials put them, and those tagged 2 moved as one body. The undoped stacks' and crystalline oxides' values were calculated beforehand in the DFT code, with the same PAW files. A threshold shift is the vacuum step of a blank, which is the same stack with a layer of HfO₂, less this stack's.", "check_against_measurements": "This method missed its check: for six elements, differences between mean shifts were 0.32 V off, where 0.25 was allowed and predicting no change gives 0.44. That supports a large change's direction, and not its size. The other quantities are unchecked. No measured shift was compared for Mo. Measured with Ti alone, in other stacks: about +0.25 V for 1 nm of its oxide (Maeng et al., Applied Physics Letters 96, 082905, 2010).", "limits": "There is no silicon channel, gate metal or fixed charge, and the layer was put at the interface by hand. The potentials have no explicit long-range electrostatics. PET-MAD's energies favour large dipoles more than r²SCAN's do, so it probably exaggerates differences between layers. The slab's free faces can set its gap. The melt's height is fixed by an assumed volume for each oxide, which the added thickness mostly repeats.", "note": "This is one small glass. Its step scatters from glass to glass by 0.6 to 1.2 V, depending on the layer, so only the mean of many is a prediction. A state's shares are as the DFT code divides it among the atoms, and another division would give other shares.", "zero_of_the_shifts": "The blank only adds HfO₂ to HfO₂, which should shift nothing, yet its vacuum step lies 0.26 ± 0.05 V from that of the stack with no layer, for an unknown cause. So the zero of these shifts is unsure by about that much, and those from the blank were mostly more negative than the measured ones.", "threshold_shift_of_all_cells_V": {"mean": -0.268, "standard_error": 0.067, "cells": 127, "mean_from_the_stack_with_no_layer": -0.002}, "r2SCAN": {"vacuum_step_hafnia_less_silica_eV": -1.599, "slab_gap_eV": 1.765, "highest_filled_state_shares": {"O": 0.93, "Si": 0.01, "Hf": 0.03, "Mo": 0.0, "Ti": 0.02}, "lowest_empty_state_shares": {"O": 0.36, "Si": 0.0, "Hf": 0.03, "Mo": 0.56, "Ti": 0.05}, "threshold_shift_V": -0.23, "largest_force_left_eV_per_angstrom": 0.099, "dopants": {"Mo": {"effective_coordination_number": 4.44, "oxygen_bond_angstrom": 1.815, "share_of_its_oxygens_on_Si": 0.21, "share_of_its_oxygens_on_Hf": 0.58}, "Ti": {"effective_coordination_number": 4.67, "oxygen_bond_angstrom": 1.905, "share_of_its_oxygens_on_Si": 0.17, "share_of_its_oxygens_on_Hf": 0.78}}, "Si_O_Si_bridges": 43, "oxygens_on_one_Si": 10, "O_O_bonds": 0}, "structure_from_the_learned_potentials": {"cell_angstrom": [10.5, 10.5, 30.0], "elements": "O O Si O O Si O O O O Si Si O Si O O Si Si Si O Si O O O Si Si O O O O Si Si O O O O Si O O O O O Si O Si Si O Si O O O O Si O O O O O O O O Si O Si Si Si O O Si O O O O O Hf O O O O O O Hf Hf Hf Hf O Hf Hf O O O O O O O Hf O Hf O O O O O O Hf O Hf Hf O O Hf O Hf O O O O O Hf Hf Hf O O Hf O O O Hf O O O Hf Hf O O Hf O O O O Hf Hf O O Mo O O O O Ti Ti O O O O O O Ti Ti O O O O O Mo Mo O O O O O Mo", "tags": "1001110011011110011100101001010001101000000101000011000101100111111101012112212121111221111122222121122112221122212211111111222211122122121122221111111111111111111111111111", "positions_angstrom": [[1.863, 8.522, 10.604], [4.109, 6.675, 7.475], [1.584, 4.051, 7.998], [10.035, 9.079, 14.616], [7.606, 4.855, 11.014], [1.168, 4.726, 11.137], [2.352, 7.379, 5.722], [8.678, 5.124, 7.615], [3.548, 2.208, 10.219], [8.777, 3.137, 9.641], [1.629, 8.667, 6.442], [8.701, 3.651, 11.177], [3.062, 9.157, 15.43], [1.329, 9.382, 9.357], [6.171, 0.933, 11.829], [1.655, 8.47, 8.068], [7.398, 9.168, 8.531], [3.158, 8.953, 13.794], [9.276, 9.548, 10.747], [2.439, 4.02, 11.872], [3.836, 0.393, 6.3], [2.869, 3.189, 7.53], [6.147, 2.4, 17.367], [0.127, 3.354, 7.834], [10.227, 9.843, 16.057], [7.943, 5.652, 6.251], [7.91, 9.407, 5.431], [10.266, 9.734, 9.491], [6.96, 10.434, 7.611], [1.023, 0.278, 16.128], [5.672, 6.67, 7.895], [6.789, 10.482, 5.99], [5.194, 10.15, 5.75], [1.99, 0.339, 9.37], [4.129, 5.96, 21.006], [5.534, 3.272, 6.656], [1.028, 7.859, 11.82], [0.074, 8.82, 5.954], [6.182, 8.06, 8.59], [6.534, 6.389, 6.563], [7.602, 4.289, 5.379], [2.514, 9.981, 6.048], [3.943, 3.288, 6.3], [4.391, 10.278, 10.373], [9.007, 8.393, 6.157], [5.023, 10.269, 11.868], [3.984, 0.674, 7.905], [2.973, 6.073, 6.469], [8.116, 2.613, 7.282], [3.692, 1.853, 5.546], [10.211, 4.116, 11.545], [1.557, 4.499, 9.576], [9.042, 3.619, 8.13], [3.614, 4.779, 5.646], [7.008, 1.477, 5.346], [4.259, 7.726, 13.913], [8.846, 6.849, 5.604], [1.101, 6.266, 11.629], [8.111, 2.602, 12.271], [8.65, 8.45, 7.755], [5.913, 5.393, 8.863], [3.53, 0.788, 9.452], [7.82, 9.279, 10.071], [7.722, 1.006, 12.378], [3.789, 3.209, 11.466], [6.107, 5.175, 10.493], [9.984, 8.411, 11.69], [5.036, 4.098, 10.987], [7.038, 2.917, 6.116], [5.855, 5.809, 14.018], [1.665, 5.462, 7.22], [3.769, 10.253, 12.991], [0.456, 6.03, 24.648], [9.158, 2.446, 21.084], [2.9, 4.268, 20.558], [8.096, 7.771, 22.639], [5.376, 0.776, 22.834], [4.394, 4.259, 18.959], [8.14, 2.52, 24.594], [1.538, 2.8, 20.214], [0.45, 2.53, 24.653], [7.731, 1.003, 17.413], [2.432, 7.988, 20.323], [10.35, 6.146, 19.123], [4.553, 7.826, 16.101], [0.449, 9.533, 24.654], [6.848, 4.271, 24.221], [7.835, 7.874, 20.572], [6.768, 2.746, 20.162], [9.599, 4.234, 19.139], [9.165, 9.505, 20.887], [6.332, 8.408, 15.445], [8.096, 4.269, 22.636], [8.14, 9.516, 24.6], [5.375, 4.276, 22.831], [1.598, 7.781, 24.225], [0.125, 0.778, 22.837], [2.588, 1.024, 20.404], [2.846, 7.787, 22.638], [4.04, 2.481, 20.984], [6.274, 0.704, 19.141], [8.096, 0.768, 22.641], [5.375, 7.779, 22.833], [6.622, 5.464, 20.059], [2.72, 10.445, 17.199], [0.123, 7.781, 22.838], [4.26, 2.527, 23.12], [6.846, 7.772, 24.224], [9.111, 6.054, 21.017], [1.404, 3.62, 17.272], [1.596, 0.781, 24.228], [8.145, 6.015, 24.594], [9.511, 2.525, 23.122], [4.024, 9.533, 20.655], [5.699, 2.524, 24.648], [2.891, 9.532, 24.598], [3.69, 1.224, 15.768], [1.609, 2.042, 14.039], [8.162, 4.164, 20.573], [0.109, 9.724, 19.286], [0.103, 2.607, 18.346], [7.685, 0.068, 13.692], [0.923, 5.242, 14.744], [7.793, 0.843, 20.611], [2.847, 4.279, 22.635], [2.896, 6.031, 24.589], [2.894, 2.534, 24.597], [9.513, 6.025, 23.122], [4.192, 2.503, 12.888], [9.109, 2.386, 17.118], [3.69, 7.04, 18.877], [9.509, 9.528, 23.126], [6.845, 0.771, 24.225], [1.494, 9.876, 20.87], [5.703, 6.025, 24.645], [4.263, 6.028, 23.116], [4.551, 9.248, 17.59], [0.125, 4.276, 22.837], [1.634, 5.729, 20.065], [1.234, 0.885, 18.669], [1.601, 4.278, 24.223], [4.259, 9.528, 23.124], [5.698, 9.524, 24.652], [2.846, 0.785, 22.642], [6.043, 7.194, 13.041], [6.711, 9.605, 20.877], [0.424, 7.84, 19.979], [8.677, 10.481, 15.997], [3.161, 6.306, 16.233], [5.402, 9.523, 19.338], [5.295, 2.383, 18.892], [3.791, 1.156, 18.691], [10.182, 9.045, 17.469], [5.771, 6.534, 11.332], [1.799, 8.371, 13.155], [0.616, 6.132, 17.29], [7.767, 7.613, 13.255], [8.203, 8.976, 14.565], [7.5, 7.74, 17.234], [8.99, 0.408, 11.534], [5.84, 6.486, 17.415], [8.57, 7.546, 15.93], [8.518, 7.135, 18.765], [2.139, 9.054, 18.558], [1.743, 5.178, 16.202], [3.19, 2.364, 14.486], [7.234, 9.395, 17.927], [3.188, 3.909, 15.327], [9.049, 0.765, 19.018], [5.964, 7.74, 19.68], [5.751, 8.907, 12.203], [5.141, 6.021, 19.102]]}, "structure_after_r2SCAN": {"cell_angstrom": [10.5, 10.5, 30.0], "elements": "O O Si O O Si O O O O Si Si O Si O O Si Si Si O Si O O O Si Si O O O O Si Si O O O O Si O O O O O Si O Si Si O Si O O O O Si O O O O O O O O Si O Si Si Si O O Si O O O O O Hf O O O O O O Hf Hf Hf Hf O Hf Hf O O O O O O O Hf O Hf O O O O O O Hf O Hf Hf O O Hf O Hf O O O O O Hf Hf Hf O O Hf O O O Hf O O O Hf Hf O O Hf O O O O Hf Hf O O Mo O O O O Ti Ti O O O O O O Ti Ti O O O O O Mo Mo O O O O O Mo", "tags": "1001110011011110011100101001010001101000000101000011000101100111111101012112212121111221111122222121122112221122212211111111222211122122121122221111111111111111111111111111", "positions_angstrom": [[1.873, 8.612, 10.595], [4.109, 6.675, 7.475], [1.584, 4.051, 7.998], [10.043, 9.298, 14.558], [7.63, 4.955, 11.003], [1.185, 4.812, 11.116], [2.352, 7.379, 5.722], [8.678, 5.124, 7.615], [3.512, 2.266, 10.183], [8.774, 3.187, 9.65], [1.629, 8.667, 6.442], [8.72, 3.747, 11.165], [3.092, 9.386, 15.37], [1.322, 9.426, 9.328], [6.18, 1.043, 11.727], [1.655, 8.47, 8.068], [7.398, 9.168, 8.531], [3.172, 9.108, 13.75], [9.278, 9.61, 10.723], [2.47, 4.119, 11.848], [3.836, 0.393, 6.3], [2.869, 3.189, 7.53], [6.165, 2.727, 17.218], [0.127, 3.354, 7.834], [10.246, 10.105, 15.967], [7.943, 5.652, 6.251], [7.91, 9.407, 5.431], [10.26, 9.774, 9.461], [6.96, 10.434, 7.611], [1.048, 0.53, 16.026], [5.672, 6.67, 7.895], [6.789, 10.482, 5.99], [5.194, 10.15, 5.75], [1.965, 0.393, 9.328], [4.193, 6.314, 20.891], [5.534, 3.272, 6.656], [1.046, 7.95, 11.811], [0.074, 8.82, 5.954], [6.182, 8.06, 8.59], [6.534, 6.389, 6.563], [7.602, 4.289, 5.379], [2.514, 9.981, 6.048], [3.943, 3.288, 6.3], [4.379, 10.338, 10.337], [9.007, 8.393, 6.157], [5.036, 10.38, 11.812], [3.984, 0.674, 7.905], [2.973, 6.073, 6.469], [8.116, 2.613, 7.282], [3.692, 1.853, 5.546], [10.229, 4.213, 11.53], [1.561, 4.532, 9.564], [9.042, 3.619, 8.13], [3.614, 4.779, 5.646], [7.008, 1.477, 5.346], [4.302, 7.908, 13.881], [8.846, 6.849, 5.604], [1.126, 6.358, 11.588], [8.127, 2.701, 12.251], [8.65, 8.45, 7.755], [5.913, 5.393, 8.863], [3.503, 0.836, 9.428], [7.827, 9.29, 10.067], [7.72, 1.118, 12.304], [3.796, 3.278, 11.409], [6.12, 5.228, 10.488], [10.003, 8.504, 11.691], [5.07, 4.122, 10.951], [7.038, 2.917, 6.116], [5.915, 6.051, 14.118], [1.665, 5.462, 7.22], [3.781, 10.381, 12.921], [0.491, 6.406, 24.528], [9.193, 2.818, 20.962], [2.926, 4.622, 20.441], [8.131, 8.148, 22.52], [5.41, 1.152, 22.715], [4.425, 4.622, 18.833], [8.175, 2.896, 24.474], [1.58, 3.172, 20.095], [0.485, 2.906, 24.534], [7.772, 1.337, 17.274], [2.453, 8.358, 20.226], [10.401, 6.512, 19.034], [4.613, 8.084, 16.052], [0.484, 9.909, 24.535], [6.883, 4.647, 24.101], [7.863, 8.258, 20.47], [6.817, 3.126, 20.006], [9.637, 4.602, 19.007], [9.196, 9.882, 20.775], [6.385, 8.719, 15.415], [8.131, 4.645, 22.516], [8.175, 9.893, 24.48], [5.41, 4.652, 22.711], [1.633, 8.158, 24.106], [0.16, 1.154, 22.718], [2.627, 1.39, 20.283], [2.881, 8.163, 22.519], [4.076, 2.847, 20.865], [6.32, 1.072, 19.023], [8.131, 1.144, 22.522], [5.41, 8.155, 22.713], [6.65, 5.828, 19.989], [2.754, 10.747, 17.082], [0.158, 8.157, 22.719], [4.295, 2.903, 23.001], [6.881, 8.148, 24.104], [9.161, 6.415, 20.912], [1.384, 3.947, 17.106], [1.631, 1.157, 24.109], [8.18, 6.392, 24.475], [9.546, 2.902, 23.003], [4.063, 9.888, 20.551], [5.734, 2.9, 24.528], [2.926, 9.908, 24.479], [3.677, 1.533, 15.678], [1.556, 2.178, 13.913], [8.207, 4.537, 20.452], [0.143, 10.094, 19.181], [0.105, 2.954, 18.219], [7.646, 0.226, 13.638], [0.902, 5.699, 14.638], [7.828, 1.221, 20.485], [2.882, 4.655, 22.515], [2.931, 6.407, 24.47], [2.929, 2.91, 24.477], [9.548, 6.401, 23.002], [4.201, 2.579, 12.828], [9.124, 2.726, 16.982], [3.71, 7.381, 18.772], [9.544, 9.904, 23.006], [6.88, 1.147, 24.106], [1.527, 10.26, 20.763], [5.738, 6.401, 24.525], [4.298, 6.404, 22.997], [4.598, 9.565, 17.498], [0.16, 4.652, 22.717], [1.674, 6.102, 19.998], [1.274, 1.248, 18.548], [1.636, 4.655, 24.104], [4.294, 9.904, 23.004], [5.733, 9.9, 24.532], [2.881, 1.161, 22.522], [6.049, 7.328, 12.993], [6.744, 9.986, 20.773], [0.458, 8.211, 19.891], [8.712, 10.757, 15.91], [3.227, 6.55, 16.151], [5.444, 9.892, 19.224], [5.327, 2.726, 18.744], [3.835, 1.494, 18.569], [10.207, 9.345, 17.402], [5.731, 6.57, 11.337], [1.825, 8.474, 13.139], [0.691, 6.498, 17.211], [7.771, 7.786, 13.211], [8.207, 9.152, 14.493], [7.527, 8.054, 17.19], [8.978, 0.492, 11.47], [5.894, 6.81, 17.357], [8.598, 7.785, 15.899], [8.555, 7.465, 18.702], [2.174, 9.401, 18.469], [1.739, 5.526, 16.079], [3.114, 2.603, 14.362], [7.276, 9.724, 17.895], [3.06, 4.199, 15.086], [9.09, 1.133, 18.892], [5.994, 8.103, 19.584], [5.782, 9.022, 12.137], [5.158, 6.372, 19.045]]}, "run_times": ["melt and quench of 2 cells with the learned potential PET-MAD, 64 runs (172 atoms): 2,129 to 6,232 s each on 4 vCPUs (AMD EPYC, Intel Xeon).", "r²SCAN relaxation, 128 runs (172 atoms): 163 to 1,168 s each on 16 vCPUs (AMD EPYC, Intel Xeon).", "HSE06 single point, 4 runs (172 atoms): 788 to 1,011 s each on 16 vCPUs (AMD EPYC)."]}